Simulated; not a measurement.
{"series": "Wet etching by HF, with 3 further water molecules: MF₃–NH₂", "what_changes": "the element M", "about": "These values are gathered from the members' own records, and the series may have further members that aren't given here. A pair of members is compared in the methods that have both. The methods disagree on it if two put it in opposite orders, each by more than any stated margin, and it's otherwise too close to tell if one is within that margin. Signs are counted likewise. A percentage is null where the mean size is within the margin. Agreement between methods doesn't show that they're right.", "quantities": [{"quantity": "the free-energy barrier at 25 °C, in kJ/mol, as the largest rise from the separate reactants, their complex or an intermediate", "methods_and_checks": ["Each cluster is a free molecule, whose name gives the bond that breaks after a dash, or as atoms 1 and 2 of its SMILES, and one step's rate isn't a film's etch rate. The functionals' values are def2-TZVPD single points by PySCF 2.15.1, in SMD water unless another continuum is named, on B3LYP-D4's structures, which a learned potential proposed, and with B3LYP-D4's vibrations. Any CCSD(T) is Psi4 1.11's DLPNO, with MP2's correction to the basis limit and ωB97M-V's solvation. The separate reactants are the cluster alone, and the etchant with its waters, each at 1 mol/L but for water, which is pure. Every method's barrier is along the path whose top is the lowest found by ωB97M-V, though it may start from a minimum beside that path, and every method's highest free energy is on that same path, which needn't be the lowest by the other methods. These calculations missed their check against measurements. ωB97M-V's barriers are 13 kJ/mol (17%) off on average for molecules in water, and order 49 of 53 clearly different pairs rightly, but its differences are about as far off as the measured ones are large. Against films' etch rates it's 27 kJ/mol (30%) off for Si, Ge and their compounds, and 44 (54%) too low for metals' oxides. It orders only 24 of 35 clear pairs of films rightly, and wrongly makes nitride faster than silica in dilute HF, and Ge slower than Si in H₂O₂.", {"for": ["TiF₃–NH₂", "ZrF₃–NH₂", "HfF₃–NH₂"], "about": "A metal starts with at most four neighbours here, fewer than it has in many solids, and so may react far more easily than its film. Its levels include its uptake of water, which is taken to be fast, so they aren't like for like with a nonmetal's. It can take up only the case's own few waters, which it shares with any second metal, so it may still have too few."}], "members": [{"member": "SiF₃–NH₂", "note": "Associative. Its record lists a doubt.", "ωB97M-V": 73.0, "PBE0-D3(BJ)": 71.6, "r²SCAN-D4": 67.9, "LC-ωPBE-D3(BJ)": 76.9, "CCSD(T)": 78.0, "ωB97M-V in C-PCM": 75.9}, {"member": "GeF₃–NH₂", "note": "Associative.", "ωB97M-V": 93.2, "PBE0-D3(BJ)": 90.4, "r²SCAN-D4": 88.9, "LC-ωPBE-D3(BJ)": 95.3, "CCSD(T)": 93.4, "ωB97M-V in C-PCM": 96.2}, {"member": "TiF₃–NH₂", "note": "Binding first.", "ωB97M-V": 63.7, "PBE0-D3(BJ)": 61.0, "r²SCAN-D4": 60.2, "LC-ωPBE-D3(BJ)": 63.4, "CCSD(T)": 69.2, "ωB97M-V in C-PCM": 64.7}, {"member": "ZrF₃–NH₂", "note": "Binding first.", "ωB97M-V": 40.8, "PBE0-D3(BJ)": 45.9, "r²SCAN-D4": 39.9, "LC-ωPBE-D3(BJ)": 46.3, "CCSD(T)": 43.0, "ωB97M-V in C-PCM": 46.0}, {"member": "HfF₃–NH₂", "note": "Binding first.", "ωB97M-V": 43.2, "PBE0-D3(BJ)": 52.6, "r²SCAN-D4": 46.0, "LC-ωPBE-D3(BJ)": 52.4, "CCSD(T)": 46.9, "ωB97M-V in C-PCM": 43.7}], "agreement": {"margin": 4.0, "all methods": {"on_each_member's_sign": {"agree": 5, "disagree": 0}, "on_each_pair's_order": {"agree": 9, "disagree": 0, "too_close_to_tell": 1}}, "PBE0-D3(BJ) against ωB97M-V": {"on_each_member's_sign": {"agree": 5, "disagree": 0}, "on_each_pair's_order": {"agree": 9, "disagree": 0, "too_close_to_tell": 1}, "mean_difference": 1.52, "mean_absolute_difference_as_percent_of_the_mean_size": 6.8, "mean_absolute_difference_in_changes_between_members_as_percent_of_their_mean_size": 23.9}, "r²SCAN-D4 against ωB97M-V": {"on_each_member's_sign": {"agree": 5, "disagree": 0}, "on_each_pair's_order": {"agree": 9, "disagree": 0, "too_close_to_tell": 1}, "mean_difference": -2.2, "mean_absolute_difference_as_percent_of_the_mean_size": 5.3, "mean_absolute_difference_in_changes_between_members_as_percent_of_their_mean_size": 14.3}, "LC-ωPBE-D3(BJ) against ωB97M-V": {"on_each_member's_sign": {"agree": 5, "disagree": 0}, "on_each_pair's_order": {"agree": 9, "disagree": 0, "too_close_to_tell": 1}, "mean_difference": 4.08, "mean_absolute_difference_as_percent_of_the_mean_size": 6.7, "mean_absolute_difference_in_changes_between_members_as_percent_of_their_mean_size": 16.6}, "CCSD(T) against ωB97M-V": {"on_each_member's_sign": {"agree": 5, "disagree": 0}, "on_each_pair's_order": {"agree": 9, "disagree": 0, "too_close_to_tell": 1}, "mean_difference": 3.32, "mean_absolute_difference_as_percent_of_the_mean_size": 5.3, "mean_absolute_difference_in_changes_between_members_as_percent_of_their_mean_size": 10.0}, "ωB97M-V in C-PCM against ωB97M-V": {"on_each_member's_sign": {"agree": 5, "disagree": 0}, "on_each_pair's_order": {"agree": 9, "disagree": 0, "too_close_to_tell": 1}, "mean_difference": 2.52, "mean_absolute_difference_as_percent_of_the_mean_size": 4.0, "mean_absolute_difference_in_changes_between_members_as_percent_of_their_mean_size": 8.5}}}, {"quantity": "the path's highest free energy above the separate reactants at 25 °C, in kJ/mol", "methods_and_checks": ["Each cluster is a free molecule, whose name gives the bond that breaks after a dash, or as atoms 1 and 2 of its SMILES, and one step's rate isn't a film's etch rate. The functionals' values are def2-TZVPD single points by PySCF 2.15.1, in SMD water unless another continuum is named, on B3LYP-D4's structures, which a learned potential proposed, and with B3LYP-D4's vibrations. Any CCSD(T) is Psi4 1.11's DLPNO, with MP2's correction to the basis limit and ωB97M-V's solvation. The separate reactants are the cluster alone, and the etchant with its waters, each at 1 mol/L but for water, which is pure. Every method's barrier is along the path whose top is the lowest found by ωB97M-V, though it may start from a minimum beside that path, and every method's highest free energy is on that same path, which needn't be the lowest by the other methods. These calculations missed their check against measurements. ωB97M-V's barriers are 13 kJ/mol (17%) off on average for molecules in water, and order 49 of 53 clearly different pairs rightly, but its differences are about as far off as the measured ones are large. Against films' etch rates it's 27 kJ/mol (30%) off for Si, Ge and their compounds, and 44 (54%) too low for metals' oxides. It orders only 24 of 35 clear pairs of films rightly, and wrongly makes nitride faster than silica in dilute HF, and Ge slower than Si in H₂O₂.", {"for": ["TiF₃–NH₂", "ZrF₃–NH₂", "HfF₃–NH₂"], "about": "A metal starts with at most four neighbours here, fewer than it has in many solids, and so may react far more easily than its film. Its levels include its uptake of water, which is taken to be fast, so they aren't like for like with a nonmetal's. It can take up only the case's own few waters, which it shares with any second metal, so it may still have too few."}], "members": [{"member": "SiF₃–NH₂", "ωB97M-V": 32.8, "PBE0-D3(BJ)": 32.8, "r²SCAN-D4": 26.6, "LC-ωPBE-D3(BJ)": 35.3, "CCSD(T)": 39.8, "ωB97M-V in C-PCM": 35.9}, {"member": "GeF₃–NH₂", "ωB97M-V": 31.7, "PBE0-D3(BJ)": 28.5, "r²SCAN-D4": 29.1, "LC-ωPBE-D3(BJ)": 31.6, "CCSD(T)": 33.5, "ωB97M-V in C-PCM": 35.2}, {"member": "TiF₃–NH₂", "ωB97M-V": -66.3, "PBE0-D3(BJ)": -60.3, "r²SCAN-D4": -70.7, "LC-ωPBE-D3(BJ)": -65.6, "CCSD(T)": -64.2, "ωB97M-V in C-PCM": -71.7}, {"member": "ZrF₃–NH₂", "ωB97M-V": -102.3, "PBE0-D3(BJ)": -88.1, "r²SCAN-D4": -107.4, "LC-ωPBE-D3(BJ)": -102.7, "CCSD(T)": -97.3, "ωB97M-V in C-PCM": -120.2}, {"member": "HfF₃–NH₂", "ωB97M-V": -116.6, "PBE0-D3(BJ)": -93.5, "r²SCAN-D4": -113.6, "LC-ωPBE-D3(BJ)": -109.4, "CCSD(T)": -113.3, "ωB97M-V in C-PCM": -144.8}], "agreement": {"margin": 4.0, "all methods": {"on_each_member's_sign": {"agree": 5, "disagree": 0}, "on_each_pair's_order": {"agree": 9, "disagree": 0, "too_close_to_tell": 1}}, "PBE0-D3(BJ) against ωB97M-V": {"on_each_member's_sign": {"agree": 5, "disagree": 0}, "on_each_pair's_order": {"agree": 9, "disagree": 0, "too_close_to_tell": 1}, "mean_difference": 8.02, "mean_absolute_difference_as_percent_of_the_mean_size": 13.3, "mean_absolute_difference_in_changes_between_members_as_percent_of_their_mean_size": 15.4}, "r²SCAN-D4 against ωB97M-V": {"on_each_member's_sign": {"agree": 5, "disagree": 0}, "on_each_pair's_order": {"agree": 9, "disagree": 0, "too_close_to_tell": 1}, "mean_difference": -3.06, "mean_absolute_difference_as_percent_of_the_mean_size": 6.1, "mean_absolute_difference_in_changes_between_members_as_percent_of_their_mean_size": 4.8}, "LC-ωPBE-D3(BJ) against ωB97M-V": {"on_each_member's_sign": {"agree": 5, "disagree": 0}, "on_each_pair's_order": {"agree": 9, "disagree": 0, "too_close_to_tell": 1}, "mean_difference": 1.98, "mean_absolute_difference_as_percent_of_the_mean_size": 3.1, "mean_absolute_difference_in_changes_between_members_as_percent_of_their_mean_size": 4.1}, "CCSD(T) against ωB97M-V": {"on_each_member's_sign": {"agree": 5, "disagree": 0}, "on_each_pair's_order": {"agree": 9, "disagree": 0, "too_close_to_tell": 1}, "mean_difference": 3.84, "mean_absolute_difference_as_percent_of_the_mean_size": 5.5, "mean_absolute_difference_in_changes_between_members_as_percent_of_their_mean_size": 3.1}, "ωB97M-V in C-PCM against ωB97M-V": {"on_each_member's_sign": {"agree": 5, "disagree": 0}, "on_each_pair's_order": {"agree": 9, "disagree": 0, "too_close_to_tell": 1}, "mean_difference": -8.98, "mean_absolute_difference_as_percent_of_the_mean_size": 16.6, "mean_absolute_difference_in_changes_between_members_as_percent_of_their_mean_size": 19.5}}}, {"quantity": "the free energy of the whole reaction with the neutral reagent, between separate molecules with no explicit water at 25 °C, in kJ/mol", "methods_and_checks": ["Each cluster is a free molecule, whose name gives the bond that breaks after a dash, or as atoms 1 and 2 of its SMILES, and one step's rate isn't a film's etch rate. The functionals' values are def2-TZVPD single points by PySCF 2.15.1, in SMD water unless another continuum is named, on B3LYP-D4's structures, which a learned potential proposed, and with B3LYP-D4's vibrations. Any CCSD(T) is Psi4 1.11's DLPNO, with MP2's correction to the basis limit and ωB97M-V's solvation. The separate reactants are the cluster alone, and the etchant with its waters, each at 1 mol/L but for water, which is pure.", "Against eight measured equilibria, ωB97M-V's net reactions are 28 kJ/mol (109%) too favourable for the four in which HF replaces a borate's OH, and 6 (47%) off on average for the rest.", "Against the NBS tables (Wagman et al., J. Phys. Chem. Ref. Data 11, Suppl. 2, 1982), ωB97M-V in SMD hydrates a lone HF 14 kJ/mol (43%) too weakly, and a water 4 kJ/mol (16%) too strongly, which by itself makes the side with HF too high."], "members": [{"member": "SiF₃–NH₂", "ωB97M-V": -42.9, "PBE0-D3(BJ)": -40.0, "r²SCAN-D4": -49.4, "LC-ωPBE-D3(BJ)": -36.7, "CCSD(T)": -47.5, "ωB97M-V in C-PCM": -46.8}, {"member": "GeF₃–NH₂", "ωB97M-V": 1.9, "PBE0-D3(BJ)": 4.7, "r²SCAN-D4": -4.2, "LC-ωPBE-D3(BJ)": 4.5, "CCSD(T)": 5.2, "ωB97M-V in C-PCM": 1.7}, {"member": "TiF₃–NH₂", "ωB97M-V": -78.9, "PBE0-D3(BJ)": -76.6, "r²SCAN-D4": -86.6, "LC-ωPBE-D3(BJ)": -84.0, "CCSD(T)": -71.7, "ωB97M-V in C-PCM": -74.5}, {"member": "ZrF₃–NH₂", "ωB97M-V": -114.7, "PBE0-D3(BJ)": -110.2, "r²SCAN-D4": -118.5, "LC-ωPBE-D3(BJ)": -118.8, "CCSD(T)": -113.5, "ωB97M-V in C-PCM": -104.1}, {"member": "HfF₃–NH₂", "ωB97M-V": -113.7, "PBE0-D3(BJ)": -109.7, "r²SCAN-D4": -117.9, "LC-ωPBE-D3(BJ)": -116.7, "CCSD(T)": -114.9, "ωB97M-V in C-PCM": -102.1}], "agreement": {"margin": 4.0, "all methods": {"on_each_member's_sign": {"agree": 4, "disagree": 1}, "on_each_pair's_order": {"agree": 9, "disagree": 0, "too_close_to_tell": 1}}, "PBE0-D3(BJ) against ωB97M-V": {"on_each_member's_sign": {"agree": 4, "disagree": 0, "too_close_to_tell": 1}, "on_each_pair's_order": {"agree": 9, "disagree": 0, "too_close_to_tell": 1}, "mean_difference": 3.3, "mean_absolute_difference_as_percent_of_the_mean_size": 4.7, "mean_absolute_difference_in_changes_between_members_as_percent_of_their_mean_size": 1.8}, "r²SCAN-D4 against ωB97M-V": {"on_each_member's_sign": {"agree": 4, "disagree": 0, "too_close_to_tell": 1}, "on_each_pair's_order": {"agree": 9, "disagree": 0, "too_close_to_tell": 1}, "mean_difference": -5.66, "mean_absolute_difference_as_percent_of_the_mean_size": 8.0, "mean_absolute_difference_in_changes_between_members_as_percent_of_their_mean_size": 3.3}, "LC-ωPBE-D3(BJ) against ωB97M-V": {"on_each_member's_sign": {"agree": 4, "disagree": 0, "too_close_to_tell": 1}, "on_each_pair's_order": {"agree": 9, "disagree": 0, "too_close_to_tell": 1}, "mean_difference": -0.68, "mean_absolute_difference_as_percent_of_the_mean_size": 6.0, "mean_absolute_difference_in_changes_between_members_as_percent_of_their_mean_size": 9.6}, "CCSD(T) against ωB97M-V": {"on_each_member's_sign": {"agree": 4, "disagree": 0, "too_close_to_tell": 1}, "on_each_pair's_order": {"agree": 9, "disagree": 0, "too_close_to_tell": 1}, "mean_difference": 1.18, "mean_absolute_difference_as_percent_of_the_mean_size": 5.0, "mean_absolute_difference_in_changes_between_members_as_percent_of_their_mean_size": 9.2}, "ωB97M-V in C-PCM against ωB97M-V": {"on_each_member's_sign": {"agree": 4, "disagree": 0, "too_close_to_tell": 1}, "on_each_pair's_order": {"agree": 9, "disagree": 0, "too_close_to_tell": 1}, "mean_difference": 4.5, "mean_absolute_difference_as_percent_of_the_mean_size": 8.7, "mean_absolute_difference_in_changes_between_members_as_percent_of_their_mean_size": 13.8}}}]}